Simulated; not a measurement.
{"step": "MoOCl4* + B* → MoOCl3* + BCl*", "covered_by": "B*, 18 in the cell, or 16.2 a nm²", "face": "Mo(321)", "about": "Part of a network of reactions for the thermal atomic layer deposition of Mo on itself. The slab was cut from the crystal at rev-vdW-DF2's lattice (a = 3.149 Å), and is 8.2 Å thick, with its lowest 45% of atoms held. It has narrow (110) terraces, between close-packed steps. In rev-vdW-DF2's tests of this slab with Cl, CO and an adatom, a finer k-mesh than the energies' moved an energy of adsorption by up to 0.02 eV (0.9%), a wider cell (where the site was the same) by 0.010 eV (0.5%), and more held layers by 0.007 eV (0.4%), where the percentages are of those energies' mean size.", "method": "Plane-wave PAW DFT in our DFT code. rev-vdW-DF2 made the structures and vibrations, from starts that learned potentials proposed, and r²SCAN+rVV10, optB88-vdW and RPBE are single points on those structures. optB88-vdW is close kin to rev-vdW-DF2, so their agreement shows little. RPBE has no dispersion, so it binds large fragments too weakly, to the slab and to each other. A star marks what is adsorbed. Energies are electronic, with no zero-point energy unless they say so. PET-MAD ran with D3 dispersion. The slab is Mo66, with its lowest 30 atoms held, in a cell of 1.11 nm² by 27.5 Å, with a dipole correction. Its k-mesh is 2×2 shifted for structures and 3×3 for energies, which are extrapolated from a Gaussian smearing of 0.2 eV. Each energy had a search for lower electronic states. rev-vdW-DF2's also tested for a magnet, and the other methods have spin only where it found one. In a bond or a structure the slab's atoms are marked (s) and the layer's (l), and z is from the slab's highest atom under the layer alone. Atoms count as bonded within 1.22 times the sum of their covalent radii plus 0.1 Å, and hollows of different stacking aren't told apart. Wavenumbers are with the slab held still, so by the reduced mass the stretch of a bond to one of its atoms is too low, by up to about half where that atom is much the lighter. The layer is held still too, so the stretch of a heavy atom's bond to one of its light atoms can be several times too low. The layer serves as the surface. Its atoms stay near their places in the lowest arrangement found in which all touch the slab, and none of the slab's moves by over about 1.8 Å. Each energy is taken against that layer alone. Whatever the equation names is added to the whole layer. Whether such a layer would form, or last at a process's temperature, isn't tested here. Each reactant and product is at its lowest found, in a cell of its own with the whole layer.", "the_layer_alone_in_rev-vdW-DF2": {"copies_by_their_bonds": {"B to 3 Mo": 10, "B to 4 Mo": 6, "B to 5 Mo": 2}, "contacts_of_bonding_length_between_copies": {"B–B": 26}, "it_rebuilds_the_face": "It moves atoms of the slab by up to about 1.2 Å."}, "search": "The learned potential PET-MAD began 18 scans and 40 guesses with the bonds half made, and refined the lowest. DFT tried 1 of its lowest paths, and a lower one may exist. Moves between sites are taken to be faster than the step.", "known_errors": ["Against 15 barriers of small molecules on Ru, Rh, Ir and NiAl, derived from measurements (three are those of functionals that match molecular beams, one of them RPBE), the mean absolute error was 0.41 eV (46% of the mean size) in rev-vdW-DF2, 0.50 (55%) in r²SCAN+rVV10, 0.35 (39%) in optB88-vdW and 0.16 (18%) in RPBE. On average rev-vdW-DF2 put the 7 from the gas 0.56 eV (77%) too low, the 5 splittings on the surface 0.29 eV (31%) too low and the 3 recombinations 0.28 eV (22%) too high. In rev-vdW-DF2, 29 differences between them of over 0.2 eV (0.87 on average) were 58% off, and 86% had the right sign. So rev-vdW-DF2 missed our pass mark (0.2 eV and 25%, with differences under 50% off and 85% right in sign). RPBE met it. Trends between faces are barely tested. No measured case had a halogen, a precursor or a large ligand, or was on Mo or a silicide.", "In all 26 whole reactions that were checked against tabulated enthalpies (of metal halides, carbonyls and RuO₄), all four methods put the way from the gaseous precursor to the film too far uphill, by a mean 1.6 to 1.9 eV a molecule (47% to 57% of the mean size). Their spread doesn't show this error, and how it's shared among the steps is unknown.", "That check is of clean faces. Among spectators only two values were checked, water's binding among O on Ru and CO's barrier to burning among O on Rh (with 0.44 of a layer, against the measured 0.5), and the mean absolute error was 0.18 eV (20% of the mean size) in rev-vdW-DF2, 0.33 (37%) in r²SCAN+rVV10, 0.18 (21%) in optB88-vdW and 0.27 (30%) in RPBE. These are too few for a pass.", "A lower arrangement may exist. A fragment that is no step's reactant has seldom had such a start.", "Of 161 random states and tops on covered faces, a search twice as long from another seed found one lower by over 0.1 eV for 29 (18%), by 1.12 eV at most, and only a higher one for 25. It found one for 1 of the 2 that had none.", "In 14 random cases with no spin in the narrower cells, VASP's r²SCAN+rVV10 gave the saddles' heights over their two ends within 0.008 eV of this program's on average (1.0% of their mean size), and 0.04 eV at worst."], "outcome": "The top is a saddle that was converged on DFT's forces, with a negative curvature along its mode. DFT relaxations from its two sides gave the structures before and after it. Those could stop at 0.05 eV/Å, so either may be a shelf and no true minimum.", "top_above_the_reactants_eV": {"covered": {"rev-vdW-DF2": 1.47, "r²SCAN+rVV10": 1.34, "optB88-vdW": 1.39, "RPBE": 1.32, "range": "0.15 eV, 11% of their mean size (0.13 eV without RPBE)"}}, "rates": {"about": "By transition-state theory, at kT/h over the highest in free energy of the top and the two sides, with no tunnelling, diffusion or count of equivalent paths. Where two fragments meet, a constant is per site, and is to be multiplied by both coverages. The adsorbate's atoms vibrate harmonically on a rigid slab, with imaginary modes and those under 50 cm⁻¹ raised to that, which understates the entropy of what is loosely bound. They leave out the layer's own vibrations and the entropy of its arrangements. The products apart have no energy here, so no rise to them is counted.", "°C": [200, 300, 400], "forward": {"rev-vdW-DF2_zero_point_change_to_the_top_eV": -0.03, "rev-vdW-DF2_prefactor_over_the_top_at_300_°C_per_s": "4.4e+12", "log10_rate_constant_per_s": {"rev-vdW-DF2": [-2.7, 0.0, 1.9], "r²SCAN+rVV10": [-1.3, 1.2, 2.9], "optB88-vdW": [-1.9, 0.7, 2.5], "RPBE": [-1.1, 1.3, 3.0], "range": [1.6, 1.3, 1.1], "range_without_RPBE": [1.4, 1.2, 1.0]}}}, "in_rev-vdW-DF2": {"apart": {"MoOCl4*": "Mo to 2 B and 2 Mo; Cl to 1 B; Cl to 1 Mo (×2); O to 1 B", "B*": "B to 3 B and 2 Mo"}, "along_the_path": {"before": {"eV_against_the_top_on_the_structures_mesh": -0.66, "parting_Mo1–Cl5_Å": 2.5, "forming_Cl5–B7_Å": 3.29, "bonded": "Mo to 1 B and 1 Mo; Cl to 1 B; Cl to 2 Mo; Cl to 1 Mo; O to 1 B; B to 4 B and 3 Mo"}, "top": {"eV_against_the_top_on_the_structures_mesh": 0.0, "parting_Mo1–Cl5_Å": 2.72, "forming_Cl5–B7_Å": 2.2, "bonded": "Mo to 2 B and 1 Mo; Cl to 1 B; Cl to 2 Mo; Cl to 1 Mo; O to 1 B; B to 3 B and 2 Mo"}, "after": {"eV_against_the_top_on_the_structures_mesh": -0.21, "parting_Mo1–Cl5_Å": 3.83, "forming_Cl5–B7_Å": 1.79, "bonded": "Mo to 1 B and 1 Mo; Cl to 1 B; Cl to 1 Mo; O to 1 B; B to 3 B and 2 Mo"}}, "at_the_top": {"bonds_to_the_slab_Å": {"Mo1–B(l)": [2.17, 2.82], "Mo1–Mo(s)": [2.86], "Cl2–B(l)": [1.91], "Cl3–Mo(s)": [2.52, 2.91], "Cl5–Mo(s)": [2.56], "O6–B(l)": [1.42], "B7–B(l)": [1.72, 1.73, 1.81], "B7–Mo(s)": [2.21, 2.28]}, "own_bonds_Å": {"Mo1–Cl2": 2.53, "Mo1–Cl3": 2.44, "Mo1–Cl4": 2.32, "Mo1–Cl5": 2.72, "Mo1–O6": 1.86, "Cl5–B7": 2.2}, "bader_charge_e": -1.65, "bader_charges_e": {"Mo1": 1.63, "Cl2": -0.56, "Cl3": -0.52, "Cl4": -0.49, "Cl5": -0.48, "O6": -1.22, "B7": 0.0}, "work_function_eV": {"the_layer_alone": 5.0, "with_it": 5.43}, "moment_of_the_cell_μB": 0.82, "wavenumbers_cm-1": "125i 60 78 85 101 105 134 156 177 200 216 239 262 280 291 327 367 418 643 669 745", "structure_Å": "Mo1 0.00 0.00 2.51; Cl2 1.14 -2.25 2.64; Cl3 -0.72 2.32 2.27; Cl4 0.09 -0.13 4.83; Cl5 2.45 1.12 2.84; O6 -1.58 -0.62 1.74; B7 3.23 0.96 0.78; Mo(s) 1.22 1.87 0.73; B(l) 0.75 -0.27 0.49; B(l) 1.08 -1.93 0.76; Mo(s) -1.03 2.80 -0.59; B(l) -2.04 -1.15 0.52; Mo(s) 2.56 -0.76 -0.55; B(l) 3.21 2.57 0.18; B(l) 4.58 1.68 -0.02; B(l) 4.56 -0.15 0.28"}}, "notes": ["The equation's B* is a further atom on the whole layer, which is often bound more weakly than the layer's own, and its coverage isn't the layer's. Handing the same piece to the layer's own atoms is another step, the plain splitting.", "The clean face's top is no saddle."], "doubts": ["Some of these results are doubtful; see the notes after them."], "notes_on_the_results": {"doubts": ["On PET-MAD 16 of 112 starts of MoOCl4* broke up, so it may split as it lands. Its state is only the lowest that stayed whole.", "On PET-MAD 50 of 64 starts of MoOCl4* on the clean face broke up, so it may split as it lands. Its state is only the lowest that stayed whole.", "The top moves an atom of the slab or the layer by 0.79 Å, so it doesn't simply lie on the face as that was cut."]}, "run_times": ["a search for a fragment's layers with the learned potential PET-MAD (92 atoms): 2,033 s on 16 vCPUs (AMD EPYC).", "anneals by molecular dynamics, and relaxations with a learned potential, and not DFT (84 atoms): 122 s on one shared H100.", "relaxations with a learned potential, and not DFT (84 atoms): 2 s on one shared H100.", "rev-vdW-DF2 relaxation of a slab in our DFT code, 5 runs (84 atoms): 94 to 237 s each on 16 vCPUs (AMD EPYC, Intel Xeon).", "rev-vdW-DF2 single point on a slab in our DFT code, with a search for lower electronic states, 4 runs (84 to 91 atoms): 67 to 866 s each on 16 vCPUs (AMD EPYC, Intel Xeon).", "a search for a fragment's poses with the learned potential PET-MAD (90 atoms): 1,450 s on 16 vCPUs (Intel Xeon).", "a search for a step's saddles with the learned potential PET-MAD (91 atoms): 1,523 s on 16 vCPUs (AMD EPYC).", "rev-vdW-DF2 search for a saddle and its ends in our DFT code, with the learned potential PET-MAD choosing the steps (91 atoms): 1,545 s on 16 vCPUs (AMD EPYC).", "r²SCAN+rVV10 single point on a slab in our DFT code, with a search for lower electronic states, 2 runs (84 to 91 atoms): 250 to 3,219 s each on 16 vCPUs (AMD EPYC, Intel Xeon).", "optB88-vdW single point on a slab in our DFT code, with a search for lower electronic states, 2 runs (84 to 91 atoms): 102 to 443 s each on 16 vCPUs (AMD EPYC).", "RPBE single point on a slab in our DFT code, with a search for lower electronic states, 2 runs (84 to 91 atoms): 118 to 527 s each on 16 vCPUs (AMD EPYC, Intel Xeon).", "rev-vdW-DF2 force constants of an adsorbate by finite differences in our DFT code, 2 runs (91 atoms): 760 to 1,576 s each on 16 vCPUs (Intel Xeon)."]}